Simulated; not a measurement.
{"formula": "Cu5O4(PO4)2", "space_group": "P2_1/c", "property": "Bader charges", "method": {"name": "r²SCAN, with Bader's analysis of the density", "program": "our DFT code", "known_error": "In our tests on over 100 crystals, our DFT code's and VASP's mean charges of an element differed by 0.01 e in the median, and by about 0.3 e at most, in perchlorates, where our DFT code's match a calculation with all the electrons."}, "notes": ["Sites are numbered by element in the order of the structure's list, and are given only where an element's atoms differ by 0.05 e or more.", "A Bader charge is not an oxidation state: in a salt it's usually smaller, and in an alloy it also counts how the atoms share the space.", "Our own script averages the atoms' charges, and gives any maximum of the density on a bond between two like atoms of a non-metal or metalloid to those atoms.", "Electrons between the atoms, as in an electride, count as an atom's unless the density has a maximum there.", "The remaining notes are on the crystal's structure and ground state.", "Without a U, r²SCAN can turn an insulating oxide or halide with moments into a metal.", "r²SCAN can give a metal moments that are too large, or that the real one lacks, and can choose the wrong order."], "caution": "The crystal's structure or ground state is in some doubt; see the notes after the results.", "structure": {"cell": {"a": 4.548, "b": 10.19, "c": 8.76, "beta": 92.48}, "sites": [["Cu", "2a", 0, 0, 0], ["Cu", "4e", 0.0308, 0.2367, 0.3665], ["Cu", "4e", 0.0492, 0.5693, 0.864], ["P", "4e", 0.4858, 0.6937, 0.3885], ["O", "4e", 0.135, 0.0868, 0.8299], ["O", "4e", 0.1427, 0.578, 0.0729], ["O", "4e", 0.262, 0.7161, 0.7921], ["O", "4e", 0.3022, 0.6184, 0.5026], ["O", "4e", 0.3295, 0.2051, 0.518], ["O", "4e", 0.3258, 0.1133, 0.2118]], "relaxed_in": "r²SCAN", "starting_structure": "a calculated one from the Materials Project"}, "values": {"mean_charges_e": {"Cu": 1.36, "P": 3.86, "O": -1.21}, "charges_of_unlike_sites_e": {"O1": -0.85, "O2": -0.82, "O3": -1.33, "O4": -1.38, "O5": -1.37, "O6": -1.5}, "mean_basin_volumes_Å3": {"Cu": 8.9, "P": 2.8, "O": 12.7}}, "ground_state": {"method": "r²SCAN", "program": "our DFT code", "energy_above_hull_meV_per_atom": 111, "magnetic_order": "ferromagnetic", "kind_of_order_is_decided_in_this_method": false}, "notes_on_the_results": {"notes": ["The remaining notes are on the crystal's structure and ground state.", "Another structure of this formula, one from the Materials Project in space group P-1, lies 19 meV per atom below the crystal.", "The magnetic order is undecided, since the lowest states are too close to rank with confidence."]}, "run_times": {"this_property": ["Our DFT code, r²SCAN single point with Bader charges (38 atoms, 216 k-points, spin-polarised): 3.0 min on 16 vCPUs (AMD EPYC)."]}}